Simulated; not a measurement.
{"formula": "Rb2PdC2", "space_group": "P-3m1", "property": "surface energy and band edges", "of": {"face": "(1 1 -2 0)", "termination": "Rb2PdC2, with Rb2PdC2 at 2.69 Å beneath it as cut"}, "method": {"name": "r²SCAN on a slab, with HSE06 for the band edges that are marked so", "program": "dft", "known_error": "In our tests on ten faces, ionisation energies were on average 0.4 eV off in HSE06 and 0.8 in r²SCAN, and up to 1.1 and 1.7 too low (MgO), and seven faces' affinities 0.3 and 0.4 eV off on average, and up to 0.9 and 1.2; the surface energy is untested."}, "notes": ["The band edges are the crystal's own, and leave out the face's states in the gap.", "The cut breaks 16.3 Rb–C (3.15 to 3.58 Å) bonds per nm², for the two new faces together.", "The slab is bare and stoichiometric. A learned potential (PET-OMat) chose its cut and starting positions, from which r²SCAN relaxed it, with its middle held. A reconstruction may have been missed.", "The remaining notes are on the crystal's structure and ground state.", "In an intermetallic compound, boride, carbide or silicide of a transition metal, the gap in r²SCAN can be too wide as well as too narrow."], "structure": {"cell": {"a": 5.386, "c": 5.267}, "sites": [["Rb", "2d", "1/3", "2/3", 0.2834], ["Pd", "1a", 0, 0, 0], ["C", "2c", 0, 0, 0.3801]], "relaxed_in": "r²SCAN", "starting_structure": "a measured one from the Crystallography Open Database", "slab": {"atoms": 40, "thickness_A": 21.5, "surface_cell": {"a": 5.27, "b": 9.33, "gamma": 90.0}}}, "values": {"surface_energy_J_per_m2": 0.36, "ionisation_energy_eV": 2.91, "electron_affinity_eV": 1.18, "ionisation_energy_hse06_eV": 3.4, "electron_affinity_hse06_eV": 0.98, "gap_at_face_eV": 1.26, "filled_surface_states_above_valence_top_eV": 0.46, "tensile_surface_stress_averaged_over_directions_N_per_m": 0.0, "outer_atoms_move_out_from_slab_middle_A": {"Rb": 0.03, "Pd": -0.23, "C": -0.24}}, "ground_state": {"method": "r²SCAN", "program": "dft", "energy_above_hull_meV_per_atom": 0, "magnetic_order": "none"}, "run_times": {"this_property": ["The learned potential PET-OMat, first guess at the structure, which DFT may not use (5 atoms): 8 s on 4 vCPUs (AMD EPYC).", "The learned potential PET-OMat, screening and relaxations of candidate slabs, 3 runs (at most 128 atoms): from 37 s (1 face) to 2.6 min (12 faces) on 16 vCPUs (AMD EPYC), summing to 4.3 min.", "r²SCAN relaxation in a fixed cell, 6 runs (cell with vacuum): from 8 s (15 atoms, 12 k-points, 6 steps) to 77 s (45 atoms, 10 k-points, 7 steps) on 16 vCPUs (Intel Xeon), summing to 3.5 min.", "r²SCAN single point, 7 runs: from 9 s (5 atoms, 108 k-points) to 54 s (25 atoms, 16 k-points, cell with vacuum) on 4 vCPUs (Intel Xeon), summing to 3.0 min.", "r²SCAN single point, 5 runs (cell with vacuum): from 15 s (30 atoms, 12 k-points) to 46 s (45 atoms, 12 k-points) on 16 vCPUs, summing to 2.3 min.", "r²SCAN single point with band energies, 3 runs (cell with vacuum): from 22 s (25 atoms, 16 k-points, bands at 28 k-points) to 39 s (45 atoms, 12 k-points, bands at 22 k-points) on 16 vCPUs, summing to 92 s.", "r²SCAN single point with band energies, 2 runs (5 atoms, bands at 1 k-point): 5 s (5×5×5 k-mesh) and 7 s (4×4×4 k-mesh) on 4 vCPUs (Intel Xeon).", "HSE06 single point with band energies (5 atoms, 5×5×5 k-mesh, bands at 5 k-points): 14 s on 16 vCPUs (Intel Xeon).", "HSE06 single point, 3 runs (cell with vacuum): from 19 s (15 atoms, 9 k-points) to 2.9 min (30 atoms, 8 k-points) on 16 vCPUs (Intel Xeon), summing to 4.0 min.", "Together these used 4.5 vCPU-hours.", "These runs were for 3 cuts of its faces together."]}}